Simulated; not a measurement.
{"formula": "ZrMnAu4", "space_group": "P4/mmm", "property": "Mössbauer parameters", "of": {"nucleus": "197Au"}, "method": {"name": "r²SCAN", "program": "dft", "known_error": "Those of linear gold(I) were 11 to 38% too small, and those of square-planar gold(III) up to 1.9 mm/s off, most of all where the measured one is near zero. These runs use the DFT code's usual PAW data, as the ground state did."}, "notes": ["The hyperfine field rests on the calculated magnetic order, leaves out its orbital and dipolar parts, which can be as large, and isn't given as a value. It has hardly been tested at this nucleus, and may be several times off.", "Spin–orbit coupling is left out, which can move the gradients at and beside Au. In our tests it moved some heavy elements' by next to nothing, and Bi's in Bi₂Se₃ by over half.", "The gradients are those of the magnetic state, whose order, uneven filling of the orbitals or slight distortion can give a site a gradient or an asymmetry that the structure's symmetry forbids.", "The line was fitted to shifts from −1.47 to +2.45 mm/s, so one outside that range may be further off.", "The remaining notes are on the crystal's structure and ground state.", "r²SCAN can give a metal moments that are too large, or that the real one lacks, and can choose the wrong order."], "structure": {"cell": {"a": 3.493, "c": 8.799}, "sites": [["Zr", "1a", 0, 0, 0], ["Mn", "1d", 0.5, 0.5, 0.5], ["Au", "2g", 0, 0, 0.3418], ["Au", "2h", 0.5, 0.5, 0.1734]], "relaxed_in": "r²SCAN", "starting_structure": "a calculated one from the Open Quantum Materials Database"}, "values": {"sites": {"Au1": {"isomer_shift_mm_per_s": null, "quadrupole_splitting_mm_per_s": -1.4, "Vzz_1e21_V_per_m2": -13.2, "asymmetry": 0, "Vzz_axis": "along c (along its bonds to Au and Zr)", "contact_hyperfine_field_T": null}, "Au2": {"isomer_shift_mm_per_s": null, "quadrupole_splitting_mm_per_s": -0.52, "Vzz_1e21_V_per_m2": -4.87, "asymmetry": 0, "Vzz_axis": "along c (along its bonds to Au and Mn)", "contact_hyperfine_field_T": null}}}, "ground_state": {"method": "r²SCAN", "program": "dft", "energy_above_hull_meV_per_atom": 31, "magnetic_order": "ferromagnetic"}, "notes_on_the_results": {"notes": ["The parameters are for atoms at rest. Velocities are for the γ ray of 77.3 keV. The splitting has the sign of eQVzz, for the ground level's tabulated quadrupole moment Q of +547 mb (Stone, IAEA, INDC(NDS)-0833, 2021). A site's number counts its element's sites in the structure's order.", "At Au1 the isomer shift comes out as +2.47 mm/s.", "At Au1 the calculation gives a contact hyperfine field of −110.0 T, counted as positive along the crystal's net spin moment.", "At Au2 the isomer shift comes out as +4.08 mm/s.", "At Au2 the calculation gives a contact hyperfine field of +19.0 T, counted as positive along the crystal's net spin moment.", "By Löwdin's projections in the DFT code, Au1's d orbitals hold 9.71 electrons, and dxy + dx²−y² − (dxz + dyz)/2 − dz² is +0.04, with z along the axis of Vzz; Au2's d orbitals hold 9.60 electrons, and dxy + dx²−y² − (dxz + dyz)/2 − dz² is +0.01, with z along the axis of Vzz. These counts move charge from anions to cations, so they compare only between sites with like neighbours, and to about 0.03 electron. A positive imbalance makes Vzz more positive, but uneven p orbitals, which aren't counted, often outweigh it.", "The isomer shift is against a source in Pt, from the density at the nucleus by a straight line that is fitted to the measured shifts of 12 sites. It misses those by nearly a fifth of their range, so the shift isn't given as a value."]}, "run_times": {"this_property": ["r²SCAN single point with electric field gradients (6 atoms, 3,888 k-points, spin-polarised): 64 s on 16 vCPUs (Intel Xeon).", "r²SCAN single point with electric field gradients on a coarser k-mesh as a check (6 atoms, 1,620 k-points, spin-polarised): 79 s on 4 vCPUs (Intel Xeon).", "r²SCAN single point (6 atoms, 784 k-points, spin-polarised): 63 s on 4 vCPUs (AMD EPYC).", "Together these used 27 vCPU-minutes."]}}